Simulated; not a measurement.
{"formula": "HfSe", "space_group": "P-6m2", "property": "surface energy and work function", "of": {"face": "(1 0 -1 1)", "terminations": ["Se, with Hf at 0.39 Å beneath it as cut", "Hf, with Se at 0.39 Å beneath it as cut"]}, "method": {"name": "r²SCAN on a slab", "program": "dft", "known_error": "In our r²SCAN tests, work functions were 0.2 eV too low on average and up to 0.7 (37 faces of 16 crystals), and five elements' mean surface energies within 21% of measurement; compounds' are untested."}, "notes": ["The surface stress is rough: in our test on one face of a metal, it went from 0.8 to 1.9 N/m with the mesh and the thickness.", "The cut breaks 18.1 Hf–Hf (3.52 to 3.61 Å) and 18.1 Hf–Se (2.72 Å) bonds per nm², for the two new faces together.", "The slab's two sides differ, so its energy and stress are their means, and any pair of numbers is in the order of the terminations.", "The slab is bare and stoichiometric. A learned potential (PET-OMat) chose its cut and starting positions, from which r²SCAN relaxed it, with its middle held. A reconstruction may have been missed, and no other thickness was tried.", "The values leave out spin–orbit coupling."], "structure": {"cell": {"a": 3.515, "c": 3.613}, "sites": [["Hf", "1a", 0, 0, 0], ["Se", "1d", "1/3", "2/3", 0.5]], "relaxed_in": "r²SCAN", "starting_structure": "a calculated one from the Alexandria database", "slab": {"atoms": 14, "thickness_A": 16.3, "surface_cell": {"a": 3.52, "b": 5.04, "gamma": 69.6}}}, "values": {"mean_surface_energy_J_per_m2": 1.45, "work_function_eV": [3.56, 3.04], "mean_tensile_surface_stress_averaged_over_directions_N_per_m": 1.5, "outer_atoms_move_out_from_slab_middle_A": [{"Se": 0.1}, {"Hf": -0.22}]}, "ground_state": {"method": "r²SCAN", "program": "dft", "energy_above_hull_meV_per_atom": 0, "magnetic_order": "none"}, "notes_on_the_results": {"notes": ["The remaining notes are on the crystal's structure and ground state.", "Spin–orbit coupling takes the ground state's density of states at the Fermi level from 0.06 to 0.09 per eV per atom."]}, "run_times": {"this_property": ["The learned potential PET-OMat, first guess at the structure, which DFT may not use (2 atoms): 9 s on 4 vCPUs (Intel Xeon).", "The learned potential PET-OMat, screening and relaxations of candidate slabs, 3 runs (at most 112 atoms): from 11 s (1 face) to 49 s (12 faces) on 16 vCPUs, summing to 83 s.", "r²SCAN relaxation in a fixed cell (14 atoms, 121 k-points, cell with vacuum, 7 steps): 57 s on 16 vCPUs (AMD EPYC).", "r²SCAN relaxation in a fixed cell (10 atoms, 110 k-points, cell with vacuum, 6 steps): 77 s on 4 vCPUs (Intel Xeon).", "r²SCAN single point, 4 runs: from 67 s (2 atoms, 5,280 k-points) to 3.2 min (14 atoms, 256 k-points, cell with vacuum) on 4 vCPUs (Intel Xeon), summing to 7.2 min.", "r²SCAN relaxation in a fixed cell (16 atoms, 66 k-points, cell with vacuum, 5 steps): 29 s on 16 vCPUs (AMD EPYC).", "r²SCAN single point (16 atoms, 144 k-points, cell with vacuum): 35 s on 16 vCPUs (AMD EPYC).", "r²SCAN single point (4 atoms, 2,592 k-points): 27 s on 4 vCPUs (AMD EPYC 9R45).", "Together these used 91 vCPU-minutes.", "These runs were for 3 cuts of its faces together."]}}